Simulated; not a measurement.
{"formula": "Tb2FeGa8", "space_group": "P4/mmm", "property": "electric field gradients and quadrupole couplings", "method": {"name": "r²SCAN", "program": "our DFT code", "known_error": "In our tests on 74 crystals, none a known magnet or with a U, 83 quadrupole couplings lay typically 10% from the measured ones, but small ones can be far off, and in four salts with nearly degenerate d orbitals Fe's Mössbauer splittings were mostly 1.6 to 3 times too large."}, "notes": ["The gradients are for atoms at rest. Vzz is the tensor's principal value of largest size. A coupling is the size of eQVzz/h, for the isotope's tabulated quadrupole moment Q (Stone, IAEA, INDC(NDS)-0833, 2021). A site's number counts its element's sites in the structure's order.", "The gradients are those of the magnetic state, whose order, uneven filling of the orbitals or slight distortion can give a site a gradient or an asymmetry that the structure's symmetry forbids. Where it makes a site's atoms differ, the largest is given. An NQR line leaves out the hyperfine field of that order, which would split it.", "In our tests on five metals of lanthanides with 4f in the core, each relaxed in both codes, our DFT code's and VASP's gradients at atoms other than the lanthanide and Pt differed by up to a quarter, and small ones and their asymmetries by more.", "Any hyperfine field from the 4f moments of Tb is left out.", "The remaining notes are on the crystal's structure and ground state.", "Tb is calculated as trivalent, with its 4f electrons held in the core, so their moment and levels are left out. Its PAW file is pslibrary's, regenerated with an added f projector that was set by agreement with VASP.", "r²SCAN puts the magnetic metals Cr, Fe and Co too low in energy beside many of their compounds, so one that has been made can seem unstable, most of all where that element is among its competing phases.", "r²SCAN can give a metal moments that are too large, or that the real one lacks, and can choose the wrong order."], "caution": "Some of these results are doubtful; see the notes after them.", "structure": {"cell": {"a": 4.221, "c": 11.127}, "sites": [["Tb", "2g", 0, 0, 0.3075], ["Fe", "1a", 0, 0, 0], ["Ga", "2e", 0, 0.5, 0.5], ["Ga", "2h", 0.5, 0.5, 0.3059], ["Ga", "4i", 0, 0.5, 0.1169]], "relaxed_in": "r²SCAN", "starting_structure": "a calculated one from the Materials Project"}, "values": {"sites": {"Tb": {"Vzz_1e21_V_per_m2": null}, "Fe": {"Vzz_1e21_V_per_m2": 0.8, "asymmetry": 0.0}, "Ga1": {"Vzz_1e21_V_per_m2": 7.2, "asymmetry": 0.01, "Vzz_axis": "at right angles to c", "isotope": "69Ga", "quadrupole_coupling_size_MHz": 29.8, "highest_NQR_line_MHz": 14.9}, "Ga2": {"Vzz_1e21_V_per_m2": 6.85, "asymmetry": 0.0, "Vzz_axis": "along c", "isotope": "69Ga", "quadrupole_coupling_size_MHz": 28.3, "highest_NQR_line_MHz": 14.2}, "Ga3": {"Vzz_1e21_V_per_m2": 12.2, "asymmetry": 0.41, "Vzz_axis": "at right angles to c", "isotope": "69Ga", "quadrupole_coupling_size_MHz": 50.3, "highest_NQR_line_MHz": 25.8}}}, "ground_state": {"method": "r²SCAN", "program": "our DFT code", "energy_above_hull_meV_per_atom": 20, "magnetic_order_without_4f_moments": "antiferromagnetic"}, "notes_on_the_results": {"notes": ["In 10²¹ V/m², Vzz comes out as −0.6 (asymmetry 0.00) at Tb. That isn't given as a value, since the 4f electrons are frozen as a round shell, which leaves out their own gradient.", "By Löwdin's projections, Ga1's p orbital along the axis of Vzz holds 0.55 electrons, and the two across it 0.71 each on average; Ga2's p orbital along the axis of Vzz holds 0.57 electrons, and the two across it 0.71 each on average; Ga3's p orbital along the axis of Vzz holds 0.54 electrons, and the two across it 0.78 each on average. These counts move charge from anions to cations, so they compare only between sites with like neighbours, and to about 0.03 electron. In our tests such counts followed large changes of a gradient, but not always those of about 10%.", "At Fe, a coarser mesh of k-points may change the gradient by up to a quarter, or by 0.04 × 10²¹ V/m² where it is small."]}, "run_times": {"this_property": ["Our DFT code, r²SCAN single point with electric field gradients, 2 runs (22 atoms, spin-polarised): 55 s (243 k-points) and 2.1 min (512 k-points) on 16 vCPUs (AMD EPYC).", "Our DFT code, r²SCAN single point (22 atoms, 243 k-points, spin-polarised): 50 s on 16 vCPUs (AMD EPYC).", "Together these used 62 vCPU-minutes."]}}